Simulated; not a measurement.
{"formula": "Pd6Pt2Sn", "space_group": "C2/m", "property": "plasma frequency and Fermi velocity", "method": {"name": "r²SCAN", "program": "The DFT code and BoltzTraP2 26.3.1", "known_error": "In our tests on 28 metals, its plasma frequencies missed the measured ones by 13% in the median and were mostly too high, most of all in the magnets Fe and FeSn, at 1.7 and 2.6 times the measured."}, "notes": ["BoltzTraP2 interpolated the bands from 10432 irreducible k-points. The sums over the Fermi surface are at 300 K, without spin–orbit coupling. The plasma frequency is Drude's, unscreened. All electrons are taken to have one mean free path λ, which isn't calculated. Correlations that make electrons heavier are left out."], "structure": {"cell": {"a": 11.652, "b": 3.992, "c": 6.278, "beta": 107.89}, "sites": [["Pd", "4i", 0.1116, 0, 0.6679], ["Pd", "4i", 0.2226, 0, 0.334], ["Pd", "4i", 0.3347, 0, 0.9996], ["Pt", "4i", 0.4437, 0, 0.6616], ["Sn", "2a", 0, 0, 0]], "relaxed_in": "r²SCAN", "starting_structure": "a calculated one from the Alexandria database"}, "values": {"plasma_frequency_eV": 4.79, "rms_fermi_velocity_1e5_m_per_s": 3.68, "resistivity_times_mean_free_path_1e-16_ohm_m2": 9.41, "lowest_plasma_frequency_eV": 4.13, "highest_plasma_frequency_eV": 5.31, "resistivity_times_mean_free_path_along_best_axis_1e-16_ohm_m2": 8.24, "resistivity_times_mean_free_path_along_worst_axis_1e-16_ohm_m2": 11.7}, "ground_state": {"method": "r²SCAN", "program": "dft", "energy_above_hull_meV_per_atom": 17, "magnetic_order": "none"}, "notes_on_the_results": {"notes": ["The plasma frequency is 5.31 eV along b, 4.87 at 7° from a and 4.13 at 7° from the normal to the ab plane, with a root mean square of 4.79. On their own k-mesh, these sums have 1.00 states per eV and atom at the Fermi level.", "The resistivity times λ is 8.24 × 10⁻¹⁶ Ω m² along b, 8.91 at 18° from a and 11.7 at 18° from the normal to the ab plane, with a harmonic mean of 9.41."]}, "run_times": {"this_property": ["r²SCAN single point with band energies, 22 runs (9 atoms, 360 k-points): from 12 s (bands at 585 k-points) to 27 s (bands at 1,043 k-points) on 16 vCPUs, summing to 7.8 min.", "BoltzTraP2, band interpolation and Boltzmann transport, 3 runs (9 atoms, 8 bands): from 7 s (164 irreducible k-points) to 13 s (1,171 irreducible k-points) on 4 vCPUs (AMD EPYC), summing to 28 s.", "BoltzTraP2, band interpolation and Boltzmann transport, 2 runs (9 atoms, 8 bands): 42 s (3,350 irreducible k-points) and 4.4 min (10,432 irreducible k-points) on 32 vCPUs.", "Together these used 4.8 vCPU-hours."]}}